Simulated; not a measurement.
{"formula": "SrNbO3", "space_group": "Imma", "property": "optical response and colour of a metal", "method": {"name": "r²SCAN", "program": "dft", "known_error": "In our tests on 21 metals, its reflectance near 633 nm missed the measured one by 4 percentage points in the median, but by 19 to 28 in copper, TiN and AuAl₂, and in an earlier test by 38 in VN."}, "notes": ["The spectrum is that of independent particles, without local fields or spin–orbit coupling. The free electrons' damping isn't calculated, but taken as 0.1 eV. The transitions between bands are smeared by 0.1 eV, and their lifetimes, which would smooth peaks and dips, are left out.", "A reflectance is a flat surface's at normal incidence, and the colour is that of its mirror reflection in daylight. They and ε are means over polarisations. The film is free-standing and has that mean ε, and the sunlight is AM1.5G. The sphere is far smaller than the wavelength, and a value for a range is a mean over photon energy. The dip is the lowest clear local minimum from 390 to 750 nm, and its place is only rough.", "Correlation, which makes the electrons of a narrow d band heavier, is left out, so the real plasma energies are probably lower.", "The lowest plasmon is taken as the first energy at which ε₁ rises through zero with an ε₂ under 2, or under 5 if that zero is sharp. The strongest peak of energy loss can lie far higher.", "The remaining notes are on the crystal's structure and ground state.", "A measured crystal that otherwise matches it is reported with a distortion to a lower symmetry, which the calculated one lacks."], "values": {"unscreened_plasma_energy_of_free_electrons_eV": 4.69, "polarisation_of_plasmon_and_onset": "none, as they are those of the mean ε", "lowest_plasmon_eV": 2.22, "interband_onset_eV": null, "width_of_clear_window_above_plasmon_eV": 2.75, "reflectance_percent": {"450 nm": 4, "550 nm": 14, "633 nm": 74, "650 nm": 77}, "permittivity_at_633_nm": {"ε1": -1.4, "ε2": 0.43}, "dip_in_reflectance": {"wavelength_nm": 500, "reflectance_percent": 0}, "interband_ε2": {"0.5 eV": 0.97, "0.75 eV": 0.31, "1 eV": 0.21, "1.25 eV": 0.19, "1.5 eV": 0.17, "2 eV": 0.14, "3 eV": 0.63, "5 eV": 1.2}, "plasmonic_quality_−ε1/ε2_at_633_nm": 3.2, "colour_CIELAB": {"L*": 60, "a*": 50, "b*": 67, "C*": 83}, "sunlight_absorbed_by_an_opaque_piece_percent": 37, "daylight_through_a_10_nm_film_percent": 96, "width_of_hyperbolic_range_eV": 0.0, "absorption_of_a_small_sphere_in_water_um2_per_um3": {"400 to 700 nm": 11, "700 to 1350 nm": 51}, "mean_interband_ε2_from_800_to_2500_nm": 0.29}, "structure": {"cell": {"a": 5.696, "b": 8.038, "c": 5.721}, "sites": [["Sr", "4e", 0, 0.25, 0.498], ["Nb", "4a", 0, 0, 0], ["O", "4e", 0, 0.25, 0.958], ["O", "8g", 0.25, 0.0217, 0.25]], "relaxed_in": "r²SCAN", "starting_structure": "a calculated one from the Open Quantum Materials Database"}, "ground_state": {"method": "r²SCAN", "program": "dft", "energy_above_hull_meV_per_atom": 1, "magnetic_order": "none"}, "notes_on_the_results": {"notes": ["The free electrons' plasma energy is 4.69 eV (4.7 along a, 4.6 along b and 4.7 along c). With the transitions between bands, the lowest plasmon lies at 2.22 eV, where the mean ε₁ rises through zero and ε₂, with the free electrons' part, is 0.31. By axis, the lowest plasmons are: 2.23 eV along a, 2.20 eV along b and 2.22 eV along c.", "Up to 8 eV, the mean ε₂ of the transitions between bands has local peaks of 0.70 at 3.1 eV and 6.7 at 6.3 eV. It is already over 1 at 0.3 eV, the lowest energy that is looked at, so no onset is given. But it falls under 1 higher up. Counting only energies below 5 eV, it stays there longest from 0.50 eV, and that stretch ends at 4.97 eV. It stays under 1 from the plasmon up to 4.97 eV, which is a clear window of 2.75 eV.", "Between 0.5 and 5 eV, a small sphere of it in water absorbs with its most prominent peak at 1.68 eV, where its cross-section for each volume is 283 μm² per μm³ and ε is −3.4 + 0.60i. The sphere's plasmon needs ε₁ near −3.5 and a small ε₂."]}, "run_times": {"this_property": ["r²SCAN single point with independent-particle optics (10 atoms, 8×8×8 k-mesh, 105 bands, k·p interpolation between the k-points): 82 s on 4 vCPUs (AMD EPYC)."]}}